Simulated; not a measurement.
{"fragment": "Mo(CH3C(CH2)(CH3)N)", "formula": "MoC4H8N", "face": "Mo₅Si₃(110)", "about": "Part of a network of reactions for the thermal atomic layer deposition of Mo5Si3 on itself. The slab was cut from the crystal at rev-vdW-DF2's lattice (a = 9.661, c = 4.905 Å), and is 6.8 Å thick, with its lowest 39% of atoms held and Si outermost. In rev-vdW-DF2 it had the lowest surface energy of 18 endings of 3 low-index faces that aren't polar, each in its smallest cell, at chemical potentials midway between those of the film's equilibria with its two neighbouring solids. In rev-vdW-DF2's tests of this slab with Cl, CO and an adatom, a finer k-mesh than the energies' moved an energy of adsorption by up to 0.01 eV (0.7%), a wider cell (where the site was the same) by 0.010 eV (0.5%), and more held layers by 0.11 eV (5.8%), where the percentages are of those energies' mean size.", "method": "Plane-wave PAW DFT. rev-vdW-DF2 made the structures and vibrations, from starts that learned potentials proposed, and r²SCAN+rVV10, optB88-vdW and RPBE are single points on those structures. optB88-vdW is close kin to rev-vdW-DF2, so their agreement shows little, and RPBE has no dispersion, so it binds large fragments too weakly. A star marks what is adsorbed. Each fragment is alone in its cell on a clean face, where a film that grows is crowded and rough. Energies are electronic, with no zero-point energy unless they say so. The slab is Mo30Si24, with its lowest 21 atoms held, in a cell of 1.01 nm² by 25 Å, with a dipole correction. Its k-mesh is 2×2 shifted for structures and 3×3 for energies, which are extrapolated from a Gaussian smearing of 0.2 eV. Each energy had a search for lower electronic states. rev-vdW-DF2's also tested for a magnet, and the other methods have spin only where it found one. Free molecules and solids were relaxed in rev-vdW-DF2 too, in cells and meshes of their own, and each method has one cutoff for them and the slab. Atoms count as bonded within 1.22 times the sum of their covalent radii plus 0.1 Å, and hollows of different stacking aren't told apart. Wavenumbers are with the slab held still, so by the reduced mass the stretch of a bond to one of its atoms is too low, by up to about half where that atom is much the lighter.", "search": "The learned potential PET-MAD relaxed 112 starts, which were made by docking it at random sites. It then tried 96 changes to the lowest. Another learned potential relaxed 144 more starts. DFT relaxed 3 of the proposed structures.", "known_errors": ["Against 9 binding energies of H, O and small molecules on Ru, Rh and Ir, derived from measurements, the mean absolute error was 0.33 eV (29% of the mean size) in rev-vdW-DF2, 0.49 (43%) in r²SCAN+rVV10, 0.33 (29%) in optB88-vdW and 0.29 (25%) in RPBE. In rev-vdW-DF2, all of them were too strong. RPBE's error is mostly that of NH₃ and two alkanes, which it binds too weakly or not at all. In rev-vdW-DF2, 7 differences between them of over 0.2 eV (0.61 on average) were 25% off, and 100% had the right sign. So rev-vdW-DF2 missed our pass mark (0.2 eV and 25%, with differences under 50% off and 85% right in sign). Trends between faces are barely tested. No measured case had a halogen, a precursor or a large ligand, or was on Mo or a compound.", "In all 26 whole reactions that were checked against tabulated enthalpies (of metal halides, carbonyls and RuO₄), all four methods put the way from the gaseous precursor to the film too far uphill, by a mean 1.6 to 1.9 eV a molecule (47% to 57% of the mean size). Their spread doesn't show this error, and how it's shared among the steps is unknown.", "A random 75 early fragments were searched again, about three times as hard and from another seed. In rev-vdW-DF2 that found a state over 0.1 eV lower (3% of a mean formation energy) in 6 of them, by at most 0.8 eV. The larger ones among them had had about 50 to 65 starts on PET-MAD, where later ones have 112."], "first_starts_that_became_something_else_on_PET-MAD": {"Mo(cyclo[C(CH3)2CH2N])*": 12}, "formation_energy_eV": {"reaction": "Mo(solid) + 4 CH4(g) + NH3(g) → Mo(CH3C(CH2)(CH3)N)* + 5.5 H2(g)", "rev-vdW-DF2": 3.25, "r²SCAN+rVV10": 3.66, "optB88-vdW": 3.15, "RPBE": 4.94, "range": "1.79 eV, 48% of their mean size (0.51 eV without RPBE)", "signs": "agree"}, "in_rev-vdW-DF2": {"bonded": "Mo to 3 Mo and 3 Si; N to 2 Mo", "bonds_to_the_slab_Å": {"Mo1–Si(s)": [2.42, 2.42, 2.56], "Mo1–Mo(s)": [2.79, 3.06, 3.29], "N14–Mo(s)": [2.06, 2.08]}, "own_bonds_Å": {"Mo1–C2": 2.13, "C2–C5": 1.53, "C5–C6": 1.53, "C5–C10": 1.53, "Mo1–N14": 2.25, "C5–N14": 1.52}, "bader_charge_e": -0.5, "bader_charges_e": {"Mo1": 0.61, "C2": -0.33, "C5": 0.31, "C6": 0.01, "C10": 0.02, "N14": -1.12}, "work_function_eV": {"clean": 4.92, "with_it": 4.38}, "d_band_centre_of_the_bonded_atoms_when_clean_eV": -0.34, "largest_move_of_a_slab_atom_Å": 0.26, "wavenumbers_cm-1": "55 71 104 156 183 188 210 251 273 315 345 364 399 449 464 544 564 766 813 900 928 948 956 989 1099 1181 1202 1332 1346 1360 1415 1419 1433 1440 2906 2919 2929 2988 2995 2999 3002 3012", "poses_and_their_eV_above_it_on_the_structures_mesh": [["Mo to 3 Mo and 3 Si; N to 2 Mo", 0.0], ["Mo to 3 Mo and 3 Si; C to 1 Si; N to 1 Mo", 0.14], ["Mo to 4 Mo and 3 Si; C to 1 Si; N to 2 Mo", 0.27]], "structure_Å": "Mo1 0.00 0.00 0.82; C2 0.49 -0.94 2.67; H3 -0.34 -0.73 3.37; H4 1.44 -0.58 3.10; C5 0.53 -2.40 2.18; C6 1.83 -3.13 2.48; H7 2.70 -2.57 2.09; H8 1.95 -3.24 3.57; H9 1.83 -4.14 2.03; C10 -0.65 -3.17 2.78; H11 -0.66 -4.21 2.43; H12 -0.56 -3.17 3.88; H13 -1.61 -2.70 2.51; N14 0.34 -2.22 0.69; Mo(s) 0.49 0.86 -2.07; Si(s) -1.38 -0.78 -1.01; Mo(s) -2.08 1.80 -0.99; Mo(s) 1.56 -1.60 -0.85; Si(s) 2.11 0.87 0.05; Si(s) 0.25 2.43 0.06; Mo(s) -0.30 -3.50 -0.83"}, "run_times": ["a search for a fragment's poses with the learned potential PET-MAD (68 atoms): 504 s on 16 vCPUs (Intel Xeon).", "relaxations with a learned potential, and not DFT (68 atoms): 22 s on one shared H100.", "rev-vdW-DF2 relaxation of a slab, 4 runs (54 to 68 atoms): 20 to 388 s each on 16 vCPUs (AMD EPYC, Intel Xeon).", "rev-vdW-DF2 single point on a slab, with a search for lower electronic states, 3 runs (54 to 68 atoms): 17 to 180 s each on 16 vCPUs (AMD EPYC, Intel Xeon).", "r²SCAN+rVV10 single point on a slab, with a search for lower electronic states, 2 runs (54 to 68 atoms): 51 to 172 s each on 16 vCPUs (AMD EPYC, Intel Xeon).", "optB88-vdW single point on a slab, with a search for lower electronic states, 2 runs (54 to 68 atoms): 41 to 121 s each on 16 vCPUs (AMD EPYC, Intel Xeon).", "RPBE single point on a slab, with a search for lower electronic states, 2 runs (54 to 68 atoms): 41 to 53 s each on 16 vCPUs (AMD EPYC, Intel Xeon).", "rev-vdW-DF2 force constants of an adsorbate by finite differences in the DFT code, 3 runs (68 atoms): 345 to 588 s each on 16 vCPUs (AMD EPYC, Intel Xeon)."]}